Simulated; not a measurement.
{"formula": "WSi2O6", "space_group": "C2/c", "property": "relaxed structure and formation energy", "method": {"name": "r²SCAN+U (U = 3 eV on W)", "program": "dft", "known_error": "On oxides and halides with a U in our tests, it missed measured formation enthalpies by 0.03 eV per atom and volumes by 1% on average. Its competing phases and elements may have used one too. Put on one zero, their energies agreed within 0.13 meV per atom in nine of ten, but about one magnetic run in fifty ended in another state."}, "notes": ["DFT took every step of the relaxation. No distortion of lower symmetry was looked for, except any that an order of spins or orbitals brings, so the crystal may be unstable against one.", "The values with spin–orbit coupling rest on a further run, with no atom moved and the spins started along c. All the others leave it out.", "The hull is built from a list of measured and predicted phases of these elements, in the same method. Most of those were relaxed by a learned potential and then loosely by DFT, which in a few left the potential's cell as it was.", "The energies of the metals with a U, and of O₂, F₂ and Cl₂, each have a shift that is fitted to measured formation enthalpies.", "A label such as O1 counts that element's sites, in the structure's order.", "The formation energy is relative to W's fitted energy, diamond Si and O₂'s fitted energy.", "The formation energy isn't corrected for spin–orbit coupling.", "The gap in r²SCAN+U may be too narrow, but a U on Mo or W can also open a gap in a crystal that is really a metal.", "The magnetic orders were compared without spin–orbit coupling, which is strong on W, and can change which is lowest.", "r²SCAN+U can choose the wrong magnetic order, or give one to a crystal that really has none."], "caution": "Some of these results are doubtful; see the notes after them.", "values": {"formation_energy_eV_per_atom": -2.659, "energy_above_hull_meV_per_atom": 84, "band_gap_eV": 1.92, "gap_is_direct": false, "least_direct_gap_eV": 1.94, "density_g_per_cm3": 5.02, "volume_Å3_per_atom": 12.35, "magnetic_order": "ferromagnetic", "kind_of_order_is_decided_in_this_method": false, "net_moment_μB_per_formula_unit": 2.0, "band_gap_with_spin_orbit_eV": 1.95, "dimensions_of_bonding": 3, "is_polar": false, "nearest_neighbours_Å": {"Si–O": 1.6, "W–O": 1.97}, "neighbours": {"W": "6 O (2 at 1.97, 2 at 2.03 and 2 at 2.18 Å) [WO₆ octahedron, uneven bonds, angles 76 to 101°]", "Si": "4 O (1 at 1.60, 2 at 1.61 and 1 at 1.67 Å) [SiO₄ tetrahedron, angles 105 to 113°]", "O1": "1 Si at 1.67 Å and 2 W at 2.03 and 2.18 Å", "O2": "1 Si at 1.60 Å and 1 W at 1.97 Å (Si–O–W 147°)", "O3": "2 Si at 1.61 Å (144° apart)"}, "shortest_distances_of_other_pairs_Å": {"Si–Si": 3.07, "W–Si": 3.25, "W–W": 3.31}, "lowest_mixture_of_other_formulas": [{"formula": "SiO2", "space_group": "P3_221", "share_of_atoms": 0.667, "formation_energy_eV_per_atom": -3.12, "structure_is_from": "the Materials Project"}, {"formula": "WO2", "space_group": "P4_2/mnm", "share_of_atoms": 0.333, "formation_energy_eV_per_atom": -1.988, "structure_is_from": "the Materials Project"}], "energy_above_that_mixture_meV_per_atom": 84, "lower_form_from_a_second_start": {"space_group": "C2/c", "cell": {"a": 9.726, "b": 8.775, "c": 5.357, "beta": 109.2}, "sites": [["W", "4e", 0, 0.0944, 0.25], ["Si", "8f", 0.1957, 0.4133, 0.2287], ["O", "8f", 0.1238, 0.0773, 0.6593], ["O", "8f", 0.1352, 0.2425, 0.192], ["O", "8f", 0.1428, 0.4973, 0.4503]]}}, "structure": {"cell": {"a": 9.724, "b": 9.093, "c": 5.373, "beta": 110.65}, "sites": [["W", "4e", 0, 0.1061, 0.25], ["Si", "8f", 0.1933, 0.4187, 0.2457], ["O", "8f", 0.1237, 0.0641, 0.6352], ["O", "8f", 0.1397, 0.2516, 0.2082], ["O", "8f", 0.1387, 0.4977, 0.4636]], "relaxed_in": "r²SCAN+U (U = 3 eV on W)", "before_relaxation": {"source": "a calculated one from the Alexandria database", "space_group": "C2/c", "cell": {"a": 9.863, "b": 9.227, "c": 5.438, "beta": 110.28}, "sites": [["W", "4e", 0, 0.1068, 0.25], ["Si", "8f", 0.1945, 0.4191, 0.2453], ["O", "8f", 0.1233, 0.0642, 0.6376], ["O", "8f", 0.1409, 0.2533, 0.2082], ["O", "8f", 0.1409, 0.4982, 0.464]]}}, "notes_on_the_results": {"notes": ["One compound that might be among its lowest competing phases, W₈O₂₁ (from the Materials Project, space group Pbam, with 116 atoms in its primitive cell), went uncalculated, so the energy above the hull may be too low.", "A second start reached a lower form with another magnetic state, so the kind of order isn't decided.", "Started from a learned potential's guess instead, DFT relaxes the crystal into another form, with space group C2/c and 11.99 Å³ per atom, which is 10 meV per atom lower. That form is antiferromagnetic, with moments of up to 0.87 μB within atomic spheres.", "Neighbours in that form: W has 6 O (2 at 1.95, 2 at 2.08 and 2 at 2.13 Å) [WO₆ octahedron, angles 83 to 96°]. Si has 4 O at 1.60 to 1.66 Å [SiO₄ tetrahedron, angles 105 to 113°]. O1 has 1 Si at 1.66 Å and 2 W at 2.08 and 2.13 Å. O2 has 1 Si at 1.60 Å and 1 W at 1.95 Å (Si–O–W 148°). O3 has 2 Si at 1.61 and 1.62 Å (145° apart). The shortest Si–Si distance is 3.08 Å, W–W 3.15 Å and W–Si 3.33 Å.", "The other values and the later notes are of the crystal, and not of that form.", "Another structure of this formula, one from the Materials Project in space group C2/c too, with much the same sites but 3% smaller in volume, lies 10 meV per atom below the crystal. That structure has a formation energy of −2.669 eV per atom and 12.0 Å³ per atom, and is listed with 18 atoms in its primitive cell. On its own mesh of k-points, that structure's gap is 2.2 eV in r²SCAN+U (a full calculation may find another magnetic order, and a gap that differs by about 1 eV).", "The magnetic order is undecided, since the lowest states are too close to rank with confidence.", "The gap depends on the order: in r²SCAN+U and on the same k-points, another state, with opposed spins and no net moment, has a gap that is 0.06 eV wider.", "Occupations of the d shells' natural orbitals, out of 1 for each spin, with U = 3 eV on W: W, majority 0.98 × 2, 0.31, 0.30, 0.23 and minority 0.29, 0.28, 0.18, 0.14, 0.13.", "The electrons with a U may settle in several states, and this is the lowest that a search found in this cell.", "The band gap is indirect, from a point near k = (0, 0.25, 0) to a point near k = (0, 0.5, 0). At their nearest, the two edges' k-points lie 0.17 Å⁻¹ apart. Both edges of the gap belong to the majority spin. The least direct gap within one spin lies at a point near k = (0, 0.37, 0). Here k is in the reciprocal axes of the conventional cell.", "A U works against bonds between atoms of Mo or W, and favours moments in their place: in our tests with r²SCAN, it removed the pairs of MoO₂'s measured structure, and took the real La₂Mo₂O₇ from 9 to 67 meV per atom above the hull. Here such atoms have moments and lie near enough to bond, so those moments, the structure and any gap may be false, and the crystal may seem more stable than it is."]}, "run_times": {"relaxation_and_ground_state": ["The learned potential PET-MAD, first guess at the structure, which DFT may not use (18 atoms): 13 s on 4 vCPUs (Intel Xeon).", "r²SCAN+U single point, 21 runs (18 atoms): from 6 s (48 k-points, light settings) to 13 s (30 k-points, spin-polarised, light settings) on 4 vCPUs (AMD EPYC), summing to 3.3 min.", "r²SCAN+U single point, 32 runs: from 5 s (18 atoms, 196 k-points) to 55 s (72 atoms, 48 k-points, spin-polarised) on 16 vCPUs (AMD EPYC), summing to 6.8 min.", "r²SCAN+U relaxation, 8 runs: from 8 s (18 atoms, 32 k-points, spin-polarised, 6 steps) to 34 s (36 atoms, 24 k-points, spin-polarised, 8 steps) on 16 vCPUs (AMD EPYC), summing to 2.5 min.", "r²SCAN+U search for the lowest filling of the orbitals, 3 runs (18 atoms, 12 k-points, spin-polarised, light settings): 7 to 42 s each on 4 vCPUs (AMD EPYC), summing to 87 s.", "r²SCAN+U single point with band energies, 3 runs (18 atoms, 192 k-points, spin-polarised): from 14 s (bands at 21 k-points) to 20 s (bands at 106 k-points) on 16 vCPUs (AMD EPYC), summing to 50 s.", "r²SCAN+U+SOC single point with band energies (18 atoms, 32 k-points, bands at 20 k-points): 55 s on 16 vCPUs (AMD EPYC).", "Together these used 3.3 vCPU-hours."]}}